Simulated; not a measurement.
{"material": "amorphous SiO₂/largely crystalline HfO₂ with an oxide layer of 75% Ge and 25% Y", "family": "dipole layers between amorphous silica and largely crystalline hafnia", "design": {"dopant": "Ge", "codopant": "Y", "share": 25}, "added_cations_1e14_per_cm2": {"Ge": 5.44, "Y": 1.81}, "method": "Learned potentials made this structure. NEP89 quenched the two films, and PET-MAD relaxed them, and then, with every mass set to 25 u, melted the middle of the stack at 5000 K, held it at 3200 K for 4.5 ps, cooled it to 1400 K in 9 ps and then to 100 K, and relaxed it. r²SCAN at 500 eV (PAW, Γ point, dipole correction) then relaxed it for up to 12 steps, towards 0.12 eV/Å. Atoms tagged 0 stayed where the potentials put them, and those tagged 2 moved as one body. The undoped stacks' and crystalline oxides' values were calculated beforehand in the DFT code, with the same PAW files. A threshold shift is the vacuum step of a blank, which is the same stack with a layer of HfO₂, less this stack's.", "check_against_measurements": "This method missed its check: for six elements, differences between mean shifts were 0.32 V off, where 0.25 was allowed and predicting no change gives 0.44. That supports a large change's direction, and not its size. The other quantities are unchecked. No measured shift was compared for Ge. Measured with Y alone, in other stacks: −0.14 V for 0.1 nm of its oxide, and −0.22 V for 0.7 nm (Zheng et al., IEEE Transactions on Electron Devices, 2022).", "limits": "There is no silicon channel, gate metal or fixed charge, and the layer was put at the interface by hand. The potentials have no explicit long-range electrostatics. PET-MAD's energies favour large dipoles more than r²SCAN's do, so it probably exaggerates differences between layers. The slab's free faces can set its gap. The melt's height is fixed by an assumed volume for each oxide, which the added thickness mostly repeats.", "note": "This is one small glass. Its step scatters from glass to glass by 0.6 to 1.2 V, depending on the layer, so only the mean of many is a prediction. A state's shares are as the DFT code divides it among the atoms, and another division would give other shares.", "zero_of_the_shifts": "The blank only adds HfO₂ to HfO₂, which should shift nothing, yet its vacuum step lies 0.26 ± 0.05 V from that of the stack with no layer, for an unknown cause. So the zero of these shifts is unsure by about that much, and those from the blank were mostly more negative than the measured ones. This layer's mean shift is negative from the blank and positive from the stack with no layer, so the calculation doesn't show which way it moves a threshold.", "threshold_shift_of_all_cells_V": {"mean": -0.084, "standard_error": 0.071, "cells": 126, "mean_from_the_stack_with_no_layer": 0.177}, "r2SCAN": {"vacuum_step_hafnia_less_silica_eV": -2.35, "slab_gap_eV": 3.746, "highest_filled_state_shares": {"Si": 0.01, "O": 0.95, "Hf": 0.03, "Ge": 0.01, "Y": 0.01}, "lowest_empty_state_shares": {"Si": 0.0, "O": 0.41, "Hf": 0.58, "Ge": 0.01, "Y": 0.0}, "threshold_shift_V": 0.745, "largest_force_left_eV_per_angstrom": 0.035, "dopants": {"Ge": {"effective_coordination_number": 4.2, "oxygen_bond_angstrom": 1.775, "share_of_its_oxygens_on_Si": 0.39, "share_of_its_oxygens_on_Hf": 0.48}, "Y": {"effective_coordination_number": 5.7, "oxygen_bond_angstrom": 2.29, "share_of_its_oxygens_on_Si": 0.38, "share_of_its_oxygens_on_Hf": 0.69}}, "Si_O_Si_bridges": 42, "oxygens_on_one_Si": 12, "O_O_bonds": 0}, "structure_from_the_learned_potentials": {"cell_angstrom": [10.5, 10.5, 29.0], "elements": "Si Si O O Si O O Si O Si Si Si O O O O Si Si O O O O Si O O O O O Si O Si O O O O O Si O Si O Si O O O O O O O O O Si O Si Si Si Si O Si O O O O O Si Si O O O O O O Si O Hf O Hf O O O O O O O O O Hf O Hf Hf O O O O O O Hf Hf O Hf Hf O O O O O O Hf Hf O Hf Hf Hf O O Hf O Hf O O Hf O Hf O O Hf Hf O Hf O O O O O O Hf O O O O Hf O Hf O O Ge O O Ge Y Ge O O O Ge O O O O Y O O O O O O Ge Ge", "tags": "01100001000110100010110101011010010101101011100000010111000111101101010122212111112121121221121211112112222111212221222222221211222111221122111111111111111111111111111", "positions_angstrom": [[4.136, 7.156, 6.24], [8.424, 8.729, 12.965], [6.839, 1.553, 13.104], [8.192, 3.64, 8.559], [0.783, 10.255, 5.892], [3.46, 0.611, 8.925], [5.888, 6.121, 8.459], [4.273, 6.378, 11.617], [10.328, 5.417, 7.837], [1.398, 2.364, 6.386], [1.23, 7.497, 5.812], [3.862, 7.61, 14.156], [8.333, 5.209, 10.589], [1.045, 3.868, 5.962], [4.206, 2.486, 10.463], [9.166, 0.664, 8.758], [3.33, 0.616, 7.317], [4.938, 7.411, 8.856], [2.946, 6.592, 14.989], [4.761, 0.127, 6.778], [4.677, 0.263, 13.507], [8.118, 3.96, 13.296], [5.347, 4.935, 7.437], [2.995, 0.219, 11.454], [4.253, 4.158, 8.346], [8.377, 8.333, 14.572], [7.31, 9.97, 6.994], [1.547, 6.585, 9.559], [9.262, 6.46, 10.963], [4.71, 5.647, 6.121], [8.572, 3.705, 10.075], [0.608, 2.029, 7.767], [0.932, 1.259, 5.257], [0.557, 0.757, 10.452], [3.703, 7.352, 7.799], [2.294, 4.244, 10.27], [5.804, 9.42, 7.062], [4.745, 4.959, 10.956], [8.011, 2.509, 12.537], [8.168, 1.87, 6.612], [10.4, 1.633, 9.233], [9.794, 10.191, 6.489], [5.076, 0.359, 16.291], [6.981, 9.49, 12.774], [2.681, 6.216, 11.913], [0.265, 6.257, 5.368], [1.03, 7.616, 7.441], [5.348, 8.243, 5.994], [2.071, 10.156, 6.911], [5.714, 8.797, 8.566], [7.937, 3.423, 6.985], [10.053, 3.03, 10.018], [8.584, 0.428, 7.236], [4.033, 0.877, 10.433], [3.886, 3.965, 9.96], [1.633, 5.63, 10.845], [6.418, 3.913, 6.808], [10.377, 4.962, 6.275], [2.784, 7.264, 5.384], [4.558, 7.451, 10.427], [0.134, 5.719, 11.451], [7.618, 2.783, 10.993], [8.969, 8.598, 17.477], [0.256, 6.779, 8.606], [5.979, 0.275, 12.528], [4.859, 6.852, 13.07], [2.973, 2.084, 6.688], [9.565, 7.303, 9.576], [0.846, 8.879, 5.041], [6.508, 3.995, 16.601], [8.918, 4.305, 6.03], [3.94, 9.708, 16.229], [3.572, 0.297, 23.895], [10.192, 7.295, 22.431], [6.058, 2.046, 22.131], [4.221, 5.696, 19.648], [6.056, 5.545, 22.138], [7.606, 7.732, 19.965], [2.313, 0.668, 19.796], [2.675, 10.17, 15.321], [7.385, 3.828, 20.426], [6.146, 5.752, 18.832], [0.807, 9.044, 22.139], [9.108, 5.565, 15.639], [0.805, 5.546, 22.144], [9.456, 1.602, 16.607], [4.565, 3.81, 20.342], [2.279, 2.046, 23.523], [5.852, 2.146, 17.003], [8.821, 3.794, 23.9], [8.782, 2.051, 21.935], [5.83, 8.938, 17.871], [10.097, 0.331, 20.343], [3.534, 2.052, 21.939], [6.007, 1.954, 18.95], [10.192, 3.795, 22.428], [0.582, 1.896, 19.463], [9.665, 2.978, 15.338], [7.913, 5.687, 20.033], [7.789, 1.973, 20.007], [6.057, 9.044, 22.136], [7.689, 10.35, 19.69], [4.696, 8.494, 15.331], [3.533, 9.043, 21.942], [3.57, 3.795, 23.897], [8.779, 5.544, 21.943], [2.278, 5.544, 23.528], [6.111, 9.072, 19.712], [4.803, 7.551, 20.314], [9.278, 8.952, 19.535], [2.278, 9.044, 23.526], [2.622, 9.059, 19.621], [8.821, 0.298, 23.89], [8.819, 7.295, 23.901], [7.527, 9.044, 23.524], [0.297, 7.547, 15.806], [10.195, 0.296, 22.422], [6.38, 3.794, 23.949], [3.53, 5.544, 21.941], [7.529, 2.046, 23.52], [3.569, 7.294, 23.896], [4.945, 0.296, 22.425], [6.382, 0.297, 23.949], [1.13, 3.794, 23.955], [0.787, 5.575, 19.507], [7.527, 5.544, 23.526], [8.53, 7.35, 12.091], [3.967, 1.948, 19.726], [1.132, 0.296, 23.949], [1.129, 7.297, 23.959], [6.379, 7.296, 23.952], [2.11, 3.406, 19.142], [3.187, 9.277, 17.664], [9.995, 6.995, 20.222], [4.941, 3.795, 22.424], [8.781, 9.041, 21.941], [4.792, 0.12, 20.306], [0.818, 8.965, 18.927], [0.807, 2.047, 22.136], [4.942, 7.293, 22.425], [10.418, 3.859, 20.324], [1.321, 5.69, 15.577], [0.481, 4.983, 13.925], [7.226, 6.988, 16.413], [9.43, 4.371, 14.374], [9.666, 9.61, 12.436], [9.77, 10.478, 15.658], [2.774, 3.785, 17.498], [0.9, 9.565, 16.629], [0.083, 0.587, 12.154], [8.626, 5.371, 18.241], [3.73, 5.205, 17.828], [9.482, 1.854, 12.634], [9.035, 7.33, 15.992], [2.39, 6.821, 19.771], [7.486, 1.08, 16.663], [9.133, 2.235, 18.631], [1.348, 0.617, 13.348], [6.968, 9.429, 16.188], [2.11, 3.824, 15.944], [0.941, 5.503, 17.622], [2.946, 8.592, 13.242], [0.714, 1.2, 17.614], [5.518, 0.357, 10.967], [3.873, 2.368, 17.663], [2.945, 10.341, 13.222], [7.099, 5.473, 17.307]]}, "structure_after_r2SCAN": {"cell_angstrom": [10.5, 10.5, 29.0], "elements": "Si Si O O Si O O Si O Si Si Si O O O O Si Si O O O O Si O O O O O Si O Si O O O O O Si O Si O Si O O O O O O O O O Si O Si Si Si Si O Si O O O O O Si Si O O O O O O Si O Hf O Hf O O O O O O O O O Hf O Hf Hf O O O O O O Hf Hf O Hf Hf O O O O O O Hf Hf O Hf Hf Hf O O Hf O Hf O O Hf O Hf O O Hf Hf O Hf O O O O O O Hf O O O O Hf O Hf O O Ge O O Ge Y Ge O O O Ge O O O O Y O O O O O O Ge Ge", "tags": "01100001000110100010110101011010010101101011100000010111000111101101010122212111112121121221121211112112222111212221222222221211222111221122111111111111111111111111111", "positions_angstrom": [[4.136, 7.156, 6.24], [8.502, 8.652, 12.843], [6.914, 1.482, 13.081], [8.192, 3.64, 8.559], [0.783, 10.255, 5.892], [3.46, 0.611, 8.925], [5.888, 6.121, 8.459], [4.311, 6.299, 11.566], [10.328, 5.417, 7.837], [1.398, 2.364, 6.386], [1.23, 7.497, 5.812], [4.042, 7.488, 14.072], [8.345, 5.126, 10.591], [1.045, 3.868, 5.962], [4.207, 2.446, 10.474], [9.166, 0.664, 8.758], [3.33, 0.616, 7.317], [4.938, 7.411, 8.856], [3.168, 6.472, 14.947], [4.761, 0.127, 6.778], [4.76, 0.193, 13.435], [8.279, 3.828, 13.215], [5.347, 4.935, 7.437], [3.075, 0.109, 11.414], [4.253, 4.158, 8.346], [8.579, 8.243, 14.439], [7.31, 9.97, 6.994], [1.546, 6.574, 9.56], [9.258, 6.394, 10.916], [4.71, 5.647, 6.121], [8.604, 3.639, 10.06], [0.608, 2.029, 7.767], [0.932, 1.259, 5.257], [0.643, 0.709, 10.381], [3.703, 7.352, 7.799], [2.297, 4.213, 10.243], [5.804, 9.42, 7.062], [4.777, 4.894, 10.907], [8.112, 2.378, 12.478], [8.168, 1.87, 6.612], [10.428, 1.604, 9.215], [9.794, 10.191, 6.489], [5.334, 0.218, 16.114], [7.07, 9.446, 12.75], [2.722, 6.151, 11.89], [0.265, 6.257, 5.368], [1.03, 7.616, 7.441], [5.348, 8.243, 5.994], [2.071, 10.156, 6.911], [5.714, 8.797, 8.566], [7.937, 3.423, 6.985], [10.096, 2.997, 10.012], [8.584, 0.428, 7.236], [4.083, 0.835, 10.41], [3.885, 3.916, 9.94], [1.645, 5.597, 10.828], [6.418, 3.913, 6.808], [10.377, 4.962, 6.275], [2.784, 7.264, 5.384], [4.556, 7.421, 10.42], [0.141, 5.698, 11.431], [7.689, 2.652, 10.947], [9.257, 8.426, 17.318], [0.256, 6.779, 8.606], [6.056, 0.22, 12.47], [4.995, 6.708, 12.989], [2.973, 2.084, 6.688], [9.545, 7.274, 9.557], [0.846, 8.879, 5.041], [6.755, 3.858, 16.362], [8.918, 4.305, 6.03], [4.18, 9.594, 16.073], [3.866, 0.087, 23.674], [10.485, 7.084, 22.21], [6.352, 1.835, 21.91], [4.513, 5.49, 19.416], [6.349, 5.334, 21.918], [7.891, 7.507, 19.766], [2.6, 0.474, 19.604], [2.891, 10.074, 15.207], [7.634, 3.618, 20.257], [6.43, 5.541, 18.619], [1.1, 8.833, 21.918], [9.294, 5.445, 15.406], [1.098, 5.336, 21.924], [9.712, 1.438, 16.44], [4.827, 3.603, 20.122], [2.572, 1.836, 23.302], [6.105, 2.014, 16.763], [9.114, 3.584, 23.679], [9.075, 1.84, 21.715], [6.105, 8.781, 17.676], [10.401, 0.112, 20.137], [3.828, 1.842, 21.718], [6.275, 1.775, 18.71], [10.485, 3.585, 22.207], [0.853, 1.698, 19.271], [9.903, 2.87, 15.234], [8.198, 5.458, 19.814], [8.025, 1.768, 19.805], [6.35, 8.834, 21.915], [7.972, 10.146, 19.516], [4.914, 8.378, 15.187], [3.826, 8.833, 21.722], [3.863, 3.584, 23.677], [9.072, 5.334, 21.722], [2.571, 5.334, 23.307], [6.405, 8.858, 19.507], [5.087, 7.348, 20.099], [9.567, 8.739, 19.341], [2.571, 8.833, 23.306], [2.904, 8.875, 19.434], [9.114, 0.087, 23.669], [9.112, 7.085, 23.68], [7.82, 8.833, 23.303], [0.523, 7.382, 15.6], [10.488, 0.085, 22.202], [6.673, 3.583, 23.728], [3.823, 5.334, 21.72], [7.822, 1.836, 23.299], [3.863, 7.084, 23.675], [5.238, 0.085, 22.204], [6.675, 0.087, 23.728], [1.423, 3.583, 23.734], [1.085, 5.363, 19.295], [7.82, 5.333, 23.305], [8.483, 7.263, 12.018], [4.259, 1.744, 19.502], [1.425, 0.086, 23.728], [1.422, 7.087, 23.738], [6.672, 7.085, 23.731], [2.354, 3.232, 18.922], [3.463, 9.132, 17.502], [10.297, 6.784, 20.011], [5.234, 3.584, 22.203], [9.074, 8.831, 21.72], [5.094, -0.077, 20.096], [1.107, 8.758, 18.742], [1.1, 1.836, 21.915], [5.235, 7.082, 22.204], [10.675, 3.663, 20.12], [1.542, 5.513, 15.396], [0.724, 4.774, 13.748], [7.476, 6.862, 16.269], [9.656, 4.211, 14.203], [9.746, 9.469, 12.234], [9.992, 10.302, 15.518], [3.026, 3.575, 17.272], [1.132, 9.38, 16.458], [0.182, 0.448, 12.066], [8.899, 5.135, 18.022], [3.997, 4.981, 17.616], [9.56, 1.68, 12.592], [9.262, 7.2, 15.798], [2.684, 6.6, 19.545], [7.736, 0.954, 16.477], [9.394, 2.029, 18.467], [1.41, 0.403, 13.295], [7.209, 9.319, 15.996], [2.354, 3.641, 15.722], [1.168, 5.317, 17.412], [3.102, 8.459, 13.178], [0.984, 1.024, 17.43], [5.592, 0.333, 10.912], [4.123, 2.169, 17.45], [3.048, 10.212, 13.168], [7.385, 5.308, 17.078]]}, "run_times": ["melt and quench of 2 cells with the learned potential PET-MAD, 64 runs (167 atoms): 2,322 to 6,673 s each on 4 vCPUs (AMD EPYC, Intel Xeon).", "r²SCAN relaxation, 127 runs (167 atoms): 107 to 737 s each on 16 vCPUs (AMD EPYC, Intel Xeon).", "HSE06 single point, 4 runs (167 atoms): 471 to 529 s each on 16 vCPUs (AMD EPYC)."]}